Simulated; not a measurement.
{"formula": "Fe2HfGe", "space_group": "Fm-3m", "property": "relaxed structure and formation energy", "method": {"name": "r²SCAN", "program": "dft", "known_error": "On alloys and other crystals with few anions or none in our tests, it missed measured formation enthalpies by 0.05 eV per atom and volumes by 1.5% on average. Its competing phases and elements may have used any of our builds. Put on one zero, their energies agreed within 0.13 meV per atom in nine of ten, but about one magnetic run in fifty ended in another state."}, "notes": ["A learned potential took the relaxation's first steps, and DFT finished it. No distortion of lower symmetry was looked for, except any that an order of spins or orbitals brings, so the crystal may be unstable against one.", "The values with spin–orbit coupling rest on a further run, with no atom moved and the spins started along c. All the others leave it out.", "The hull is built from a list of measured and predicted phases of these elements, in the same method. Most of those were relaxed by a learned potential and then loosely by DFT, which in a few left the potential's cell as it was.", "In our tests the cohesive energies of 22 transition metals missed by 0.4 eV per atom on average, and a compound carries its elements' errors in proportion.", "The formation energy is relative to ferromagnetic bcc Fe, hcp Hf and diamond Ge.", "Our list of phases has no other structure of this formula, so none was compared.", "r²SCAN puts the magnetic metals Cr, Fe and Co too low in energy beside many of their compounds, so one that has been made can seem unstable, most of all where that element is among its competing phases. In our tests, the formation energies of CoSb, Co₂P, Zr₂Co, HfCo₂, FeGe, FeSi and Cr₃Si lay about 0.1 to 0.2 eV per atom above measured ones, but those of Pt's alloys with Cr or Fe (CrPt₃, FePt, FePt₃ and Fe₃Pt) lay about as far below.", "In an intermetallic compound, boride, carbide or silicide of a transition metal, the gap in r²SCAN can be too wide as well as too narrow.", "r²SCAN can choose the wrong magnetic order, or give one to a crystal that really has none."], "values": {"formation_energy_eV_per_atom": -0.143, "energy_above_hull_meV_per_atom": 275, "cohesive_energy_eV_per_atom": 5.04, "band_gap_eV": 0.54, "gap_is_direct": false, "least_direct_gap_eV": 0.56, "density_g_per_cm3": 11.51, "volume_Å3_per_atom": 13.09, "magnetic_order": "antiferromagnetic", "kind_of_order_is_decided_in_this_method": true, "net_moment_μB_per_formula_unit": 0.0, "formation_energy_with_spin_orbit_eV_per_atom": -0.148, "band_gap_with_spin_orbit_eV": 0.5, "dimensions_of_bonding": 3, "is_polar": false, "nearest_neighbours_Å": {"Fe–Ge": 2.57, "Fe–Hf": 2.57}, "neighbours": {"Fe": "4 Hf at 2.57 Å, 4 Ge at 2.57 Å and 6 Fe at 2.97 Å", "Hf": "8 Fe at 2.57 Å and 6 Ge at 2.97 Å", "Ge": "8 Fe at 2.57 Å and 6 Hf at 2.97 Å"}, "lowest_mixture_of_other_formulas": [{"formula": "HfFeGe", "space_group": "Pnma", "share_of_atoms": 0.75, "formation_energy_eV_per_atom": -0.557, "structure_is_from": "our own calculations"}, {"formula": "Fe", "share_of_atoms": 0.25}], "energy_above_that_mixture_meV_per_atom": 275}, "structure": {"cell": {"a": 5.938}, "sites": [["Fe", "8c", 0.25, 0.25, 0.25], ["Hf", "4a", 0, 0, 0], ["Ge", "4b", 0.5, 0.5, 0.5]], "relaxed_in": "r²SCAN", "before_relaxation": {"source": "a calculated one from the Alexandria database", "space_group": "Fm-3m", "cell": {"a": 6.018}, "sites": [["Fe", "8c", 0.25, 0.25, 0.25], ["Hf", "4a", 0, 0, 0], ["Ge", "4b", 0.5, 0.5, 0.5]]}}, "notes_on_the_results": {"notes": ["The relaxed crystal is itself among the listed phases, one built by analogy with a form of Fe₂TiGe.", "The band gap is indirect, from Γ to a point near k = (0.61, 0, 0). The least direct gap lies at Γ. Here k is in the reciprocal axes of the conventional cell."]}, "run_times": {"relaxation_and_ground_state": ["The learned potential PET-OMat, first guess at the structure, which DFT may not use (4 atoms): 11 s on 4 vCPUs (AMD EPYC).", "r²SCAN single point, 5 runs (4 atoms, spin-polarised): from 5 s to 10 s (both of those: 8×8×8 k-mesh, light settings) on 4 vCPUs (AMD EPYC), summing to 39 s.", "r²SCAN relaxation, 4 runs (4 atoms): from 7 s (9×9×9 k-mesh, 5 steps) to 22 s (7×7×7 k-mesh, spin-polarised, 12 steps) on 4 vCPUs (AMD EPYC), summing to 57 s.", "r²SCAN relaxation, 6 runs (spin-polarised): from 14 s (4 atoms, 16×16×16 k-mesh, 5 steps) to 22 s (8 atoms, 392 k-points, 7 steps) on 16 vCPUs, summing to 1.8 min.", "r²SCAN single point, 19 runs: from 5 s (4 atoms, 8×8×8 k-mesh, light settings) to 71 s (8 atoms, 768 k-points, spin-polarised) on 4 vCPUs (AMD EPYC), summing to 4.9 min.", "r²SCAN single point with band energies, 3 runs (4 atoms, spin-polarised): from 7 s (6×6×6 k-mesh, bands at 8 k-points) to 15 s (9×9×9 k-mesh, bands at 97 k-points) on 4 vCPUs (AMD EPYC), summing to 33 s.", "r²SCAN+SOC single point with band energies (4 atoms, 6×6×6 k-mesh, bands at 8 k-points): 19 s on 4 vCPUs (AMD EPYC).", "Together these used 59 vCPU-minutes."]}}